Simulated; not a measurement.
{"formula": "CuZnGa", "space_group": "F-43m", "property": "relaxed structure and formation energy", "method": {"name": "r²SCAN", "program": "dft", "known_error": "On alloys and other crystals with few anions or none in our tests, it missed measured formation enthalpies by 0.05 eV per atom and volumes by 1.5% on average. Its competing phases and elements may have used any of our builds. Put on one zero, their energies agreed within 0.13 meV per atom in nine of ten, but about one magnetic run in fifty ended in another state."}, "notes": ["A learned potential took the relaxation's first steps, and DFT finished it. No distortion of lower symmetry was looked for, except any that an order of spins or orbitals brings, so the crystal may be unstable against one.", "The hull is built from a list of measured and predicted phases of these elements, in the same method. Most of those were relaxed by a learned potential and then loosely by DFT, which in a few left the potential's cell as it was.", "In our tests the cohesive energies of 22 transition metals missed by 0.4 eV per atom on average, and a compound carries its elements' errors in proportion.", "The states at the Fermi level are averaged over about 0.1 eV.", "The formation energy is relative to fcc Cu, hcp Zn and α-Ga."], "structure": {"cell": {"a": 5.708}, "sites": [["Cu", "4a", 0, 0, 0], ["Zn", "4c", 0.25, 0.25, 0.25], ["Ga", "4d", 0.75, 0.75, 0.75]], "relaxed_in": "r²SCAN", "before_relaxation": {"source": "a calculated one from the Alexandria database", "space_group": "F-43m", "cell": {"a": 5.804}, "sites": [["Cu", "4a", 0, 0, 0], ["Zn", "4c", 0.25, 0.25, 0.25], ["Ga", "4d", 0.75, 0.75, 0.75]]}}, "values": {"formation_energy_eV_per_atom": -0.031, "energy_above_hull_meV_per_atom": 77, "cohesive_energy_eV_per_atom": 2.77, "band_gap_eV": 0.0, "states_at_fermi_level_per_eV_per_atom": 0.31, "unenhanced_sommerfeld_coefficient_mJ_per_K2_per_mol_of_atoms": 0.73, "density_g_per_cm3": 7.1, "volume_Å3_per_atom": 15.5, "magnetic_order": "none", "dimensions_of_bonding": 3, "is_polar": false, "nearest_neighbours_Å": {"Cu–Ga": 2.47, "Cu–Zn": 2.47}, "neighbours": {"Cu": "4 Ga at 2.47 Å and 4 Zn at 2.47 Å", "Zn": "4 Cu at 2.47 Å and 6 Ga at 2.85 Å", "Ga": "4 Cu at 2.47 Å and 6 Zn at 2.85 Å"}, "lowest_mixture_of_other_formulas": [{"formula": "Cu17Zn35", "space_group": "P1", "share_of_atoms": 0.481, "formation_energy_eV_per_atom": -0.115, "structure_is_from": "the Materials Project"}, {"formula": "CuGa2", "space_group": "Fm-3m", "share_of_atoms": 0.472, "formation_energy_eV_per_atom": -0.099, "structure_is_by_analogy": true}, {"formula": "Cu2ZnGa2", "space_group": "P-3m1", "share_of_atoms": 0.046, "formation_energy_eV_per_atom": -0.12, "structure_is_by_analogy": true}], "energy_above_that_mixture_meV_per_atom": 77}, "notes_on_the_results": {"notes": ["The CuGa₂ in the mixture lies 21 meV per atom below a measured form, which is in space group P4/mmm (COD 1524302).", "Another structure of this formula, one built by analogy with a form of MgCuGa, in space group Amm2, lies 119 meV per atom above the crystal.", "No lower state came from starting with parallel spins."]}, "run_times": {"relaxation_and_ground_state": ["The learned potential PET-MAD, first guess at the structure, which DFT may not use (3 atoms): 12 s on 4 vCPUs (AMD EPYC).", "r²SCAN single point, 4 runs (3 atoms): from 3 s (9×9×9 k-mesh, light settings) to 4 s (9×9×9 k-mesh, spin-polarised, light settings) on 4 vCPUs (AMD EPYC), summing to 15 s.", "r²SCAN relaxation, 2 runs (3 atoms, 4 steps): 5 s (9×9×9 k-mesh) and 10 s (17×17×17 k-mesh) on 4 vCPUs (AMD EPYC).", "r²SCAN single point with band energies (3 atoms, 1,024 k-points, bands at 145 k-points): 11 s on 4 vCPUs (Intel Xeon).", "Together these used 3.5 vCPU-minutes."]}}